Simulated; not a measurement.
{"formula": "Li2PbTa2O7", "space_group": "I4/mmm", "property": "band gap", "method": {"name": "HSE06, without phonons or spin–orbit coupling, but for the values that name the coupling", "program": "dft", "known_error": "In our tests on 25 oxides of early transition metals to which it gave 2 to 4 eV, HSE06 missed the measured gap, mostly an edge of absorption, by 0.4 eV on average, and was usually too wide."}, "notes": ["The change that spin–orbit coupling makes to the gap is from HSE06 made self-consistent with it.", "Coordinates of k are in the reciprocal axes of the conventional cell."], "structure": {"cell": {"a": 3.962, "c": 18.166}, "sites": [["Li", "4d", 0, 0.5, 0.25], ["Pb", "2a", 0, 0, 0], ["Ta", "4e", 0, 0, 0.3831], ["O", "2b", 0, 0, 0.5], ["O", "4e", 0, 0, 0.2804], ["O", "8g", 0, 0.5, 0.1079]], "relaxed_in": "r²SCAN", "starting_structure": "a calculated one, made by putting other elements into a structure from the Materials Project or the Crystallography Open Database and relaxing it with the learned potential PET-OMat"}, "values": {"band_gap_eV": 3.51, "gap_type": "indirect", "valence_top_at": "zone-boundary point k = (0.5, 0, 0.5)", "conduction_bottom_at": "Γ", "least_direct_gap_eV": 4.38, "least_direct_gap_at": "Γ", "band_gap_with_spin_orbit_eV": 3.48, "least_direct_gap_with_spin_orbit_eV": 4.32}, "ground_state": {"method": "r²SCAN", "program": "dft", "energy_above_hull_meV_per_atom": 25, "band_gap_eV": 2.68, "band_gap_with_spin_orbit_eV": 2.65, "magnetic_order": "none"}, "run_times": {"this_property": ["HSE06 single point with band energies, 2 runs (12 atoms): 10 s (64 k-points, bands at 2 k-points) and 16 s (25 k-points, bands at 1 k-point) on 16 vCPUs (AMD EPYC).", "HSE06+SOC single point with band energies (12 atoms, 25 k-points, bands at 1 k-point): 46 s on 16 vCPUs (Intel Xeon 6975P-C).", "Together these used 19 vCPU-minutes."]}}